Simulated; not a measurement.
{"formula": "In2Cr2F7", "space_group": "Cmmm", "property": "altermagnetism and spin splitting", "method": {"name": "r²SCAN+U (U = 1 eV on Cr)", "program": "dft", "known_error": "Its classing of a given order agreed with a second analysis for all 137 antiferromagnets in our tests, so it is as sure as the calculated order and structure."}, "notes": ["The remaining notes are on the crystal's structure and ground state.", "r²SCAN+U can choose the wrong magnetic order, or give one to a crystal that really has none."], "caution": "The crystal's structure or ground state is in some doubt; see the notes after the results.", "structure": {"cell": {"a": 6.42, "b": 8.757, "c": 5.478}, "sites": [["In", "4g", 0.2752, 0, 0], ["Cr", "4j", 0, 0.2437, 0.5], ["F", "2c", 0.5, 0, 0.5], ["F", "4k", 0, 0, 0.244], ["F", "8m", 0.25, 0.25, 0.2644]], "relaxed_in": "r²SCAN+U (U = 1 eV on Cr)", "starting_structure": "a calculated one from the Alexandria database"}, "values": {"is_altermagnet": false, "largest_spin_moment_within_a_sphere_μB": 3.21}, "ground_state": {"method": "r²SCAN+U", "program": "dft", "energy_above_hull_meV_per_atom": 197, "magnetic_order": "antiferromagnetic"}, "notes_on_the_results": {"notes": ["In the calculated order, spins are opposed in all of the Cr–Cr pairs at 3.21 Å and in all at 4.27 Å. The real crystal's pattern can be another.", "It isn't an altermagnet, since a translation takes one spin's atoms to the other's, which makes the two spins' bands the same at every k-point. None of the orders that were searched is one.", "The remaining notes are on the crystal's structure and ground state.", "The crystal comes out as a metal with its U, which suits insulators: a U favours moments, and an order of charges or orbitals that would open a gap can be missed."]}}